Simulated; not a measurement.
{"formula": "BaSrSi4O4N4", "space_group": "P1", "property": "infrared spectrum", "method": {"name": "r²SCAN, from the harmonic vibrations at Γ and the Born charges", "program": "dft", "known_error": "In our tests of r²SCAN on 200 measured infrared and Raman lines of 41 crystals, half of the frequencies were within 1.6% and nine in ten within 7%, soft ones worst, but no intensity was compared with a measurement."}, "notes": ["By symmetry, the optical modes are 81A, seen in both Raman and infrared spectra.", "Only a few kinds of bond are examined in naming a mode's motion, so it may also stretch others.", "The lines are at their harmonic, transverse frequencies. Stability away from Γ wasn't calculated. Intensities are areas, averaged over directions and for a mole of the formula as it's written. A relative one has the largest as 100. Only the main shares of the kinetic energy are given.", "The remaining notes are on the crystal's structure and ground state.", "The gap in r²SCAN is typically 20 to 30% too narrow, by our tests."], "values": {"infrared_active_lines": 81, "strongest_line_cm-1": 842, "its_intensity_km_per_mol": 2662, "total_intensity_km_per_mol": 12845, "highest_polar_longitudinal_frequency_cm-1": 1090, "lines": [{"frequency_cm-1": 57, "symmetry": "A", "relative_intensity": 0, "raman_active": true, "kinetic_energy": "Ba 67%, Sr 28%"}, {"frequency_cm-1": 59, "symmetry": "A", "relative_intensity": 0, "raman_active": true, "kinetic_energy": "Sr 47%, Ba 46%"}, {"frequency_cm-1": 75, "symmetry": "A", "relative_intensity": 0, "raman_active": true, "kinetic_energy": "Ba 78%"}, {"frequency_cm-1": 86, "symmetry": "A", "relative_intensity": 3, "raman_active": true, "kinetic_energy": "Ba 40%, Sr 30%"}, {"frequency_cm-1": 92, "symmetry": "A", "relative_intensity": 2, "raman_active": true, "kinetic_energy": "Sr 46%, Ba 34%"}, {"frequency_cm-1": 95, "symmetry": "A", "relative_intensity": 1, "raman_active": true, "kinetic_energy": "Sr 59%, Ba 24%"}, {"frequency_cm-1": 107, "symmetry": "A", "relative_intensity": 1, "raman_active": true, "kinetic_energy": "Ba 34%, Sr 31%, Si 16%"}, {"frequency_cm-1": 110, "symmetry": "A", "relative_intensity": 8, "raman_active": true, "kinetic_energy": "Sr 30%, O 23%, Ba 21%"}, {"frequency_cm-1": 118, "symmetry": "A", "relative_intensity": 2, "raman_active": true, "kinetic_energy": "Ba 42%, Sr 20%, N 16%"}, {"frequency_cm-1": 134, "symmetry": "A", "relative_intensity": 0, "raman_active": true, "kinetic_energy": "Sr 42%, Ba 40%"}, {"frequency_cm-1": 139, "symmetry": "A", "relative_intensity": 0, "raman_active": true, "kinetic_energy": "Sr 45%, Ba 26%, O 17%"}, {"frequency_cm-1": 149, "symmetry": "A", "relative_intensity": 0, "raman_active": true, "kinetic_energy": "Sr 61%, Ba 22%"}, {"frequency_cm-1": 164, "symmetry": "A", "relative_intensity": 0, "raman_active": true, "kinetic_energy": "O 51%, Si 17%, N 15%"}, {"frequency_cm-1": 170, "symmetry": "A", "relative_intensity": 0, "raman_active": true, "kinetic_energy": "O 49%, Si 17%, Sr 16%"}, {"frequency_cm-1": 189, "symmetry": "A", "relative_intensity": 0, "raman_active": true, "kinetic_energy": "O 49%, N 33%"}, {"frequency_cm-1": 203, "symmetry": "A", "relative_intensity": 3, "raman_active": true, "kinetic_energy": "O 43%, N 22%, Si 19%"}, {"frequency_cm-1": 206, "symmetry": "A", "relative_intensity": 0, "raman_active": true, "kinetic_energy": "O 47%, Si 22%, N 20%"}, {"frequency_cm-1": 207, "symmetry": "A", "relative_intensity": 8, "raman_active": true, "kinetic_energy": "O 44%, N 22%, Sr 16%"}, {"frequency_cm-1": 233, "symmetry": "A", "relative_intensity": 0, "raman_active": true, "kinetic_energy": "O 70%"}, {"frequency_cm-1": 240, "symmetry": "A", "relative_intensity": 1, "raman_active": true, "kinetic_energy": "O 76%"}, {"frequency_cm-1": 249, "symmetry": "A", "relative_intensity": 2, "raman_active": true, "kinetic_energy": "O 58%, Si 22%, N 18%"}, {"frequency_cm-1": 252, "symmetry": "A", "relative_intensity": 0, "raman_active": true, "kinetic_energy": "O 54%, Si 26%, N 18%"}, {"frequency_cm-1": 259, "symmetry": "A", "relative_intensity": 5, "raman_active": true, "kinetic_energy": "O 47%, N 26%, Si 25%"}, {"frequency_cm-1": 270, "symmetry": "A", "relative_intensity": 0, "raman_active": true, "kinetic_energy": "O 50%, Si 29%, N 19%"}, {"frequency_cm-1": 271, "symmetry": "A", "relative_intensity": 0, "raman_active": true, "kinetic_energy": "O 52%, Si 27%, N 18%"}, {"frequency_cm-1": 283, "symmetry": "A", "relative_intensity": 0, "raman_active": true, "kinetic_energy": "O 88%"}, {"frequency_cm-1": 311, "symmetry": "A", "relative_intensity": 0, "raman_active": true, "kinetic_energy": "O 90%"}, {"frequency_cm-1": 331, "symmetry": "A", "relative_intensity": 0, "raman_active": true, "kinetic_energy": "O 58%, Si 27%"}, {"frequency_cm-1": 332, "symmetry": "A", "relative_intensity": 0, "raman_active": true, "kinetic_energy": "O 56%, Si 28%, N 15%"}, {"frequency_cm-1": 335, "symmetry": "A", "relative_intensity": 0, "raman_active": true, "kinetic_energy": "O 77%"}, {"frequency_cm-1": 345, "symmetry": "A", "relative_intensity": 0, "raman_active": true, "kinetic_energy": "O 40%, Si 38%, N 20%"}, {"frequency_cm-1": 348, "symmetry": "A", "relative_intensity": 0, "raman_active": true, "kinetic_energy": "O 47%, Si 32%, N 19%"}, {"frequency_cm-1": 349, "symmetry": "A", "relative_intensity": 0, "raman_active": true, "kinetic_energy": "O 55%, Si 28%, N 16%"}, {"frequency_cm-1": 372, "symmetry": "A", "relative_intensity": 8, "raman_active": true, "kinetic_energy": "Si 48%, O 42%"}, {"frequency_cm-1": 374, "symmetry": "A", "relative_intensity": 0, "raman_active": true, "kinetic_energy": "Si 44%, O 43%"}, {"frequency_cm-1": 376, "symmetry": "A", "relative_intensity": 10, "raman_active": true, "kinetic_energy": "Si 47%, O 43%"}, {"frequency_cm-1": 379, "symmetry": "A", "relative_intensity": 21, "raman_active": true, "kinetic_energy": "O 40%, Si 32%, N 28%"}, {"frequency_cm-1": 393, "symmetry": "A", "relative_intensity": 0, "raman_active": true, "kinetic_energy": "Si 43%, O 40%, N 17%"}, {"frequency_cm-1": 393, "symmetry": "A", "relative_intensity": 0, "raman_active": true, "kinetic_energy": "Si 43%, O 40%, N 17%"}, {"frequency_cm-1": 397, "symmetry": "A", "relative_intensity": 0, "raman_active": true, "kinetic_energy": "Si 50%, O 37%"}, {"frequency_cm-1": 426, "symmetry": "A", "relative_intensity": 0, "raman_active": true, "kinetic_energy": "N 55%, Si 28%, O 17%"}, {"frequency_cm-1": 439, "symmetry": "A", "relative_intensity": 0, "raman_active": true, "kinetic_energy": "N 47%, Si 35%, O 17%"}, {"frequency_cm-1": 440, "symmetry": "A", "relative_intensity": 0, "raman_active": true, "kinetic_energy": "N 47%, Si 35%, O 17%"}, {"frequency_cm-1": 449, "symmetry": "A", "relative_intensity": 0, "raman_active": true, "kinetic_energy": "Si 64%, N 22%"}, {"frequency_cm-1": 453, "symmetry": "A", "relative_intensity": 0, "raman_active": true, "kinetic_energy": "N 46%, Si 36%, O 18%"}, {"frequency_cm-1": 454, "symmetry": "A", "relative_intensity": 0, "raman_active": true, "kinetic_energy": "N 48%, Si 35%, O 17%"}, {"frequency_cm-1": 480, "symmetry": "A", "relative_intensity": 0, "raman_active": true, "kinetic_energy": "Si 69%, O 19%"}, {"frequency_cm-1": 482, "symmetry": "A", "relative_intensity": 16, "raman_active": true, "kinetic_energy": "N 57%, Si 24%, O 19%"}, {"frequency_cm-1": 501, "symmetry": "A", "relative_intensity": 8, "raman_active": true, "kinetic_energy": "Si 49%, N 26%, O 25%"}, {"frequency_cm-1": 556, "symmetry": "A", "relative_intensity": 6, "raman_active": true, "kinetic_energy": "N 69%, Si 22%"}, {"frequency_cm-1": 618, "symmetry": "A", "relative_intensity": 0, "raman_active": true, "kinetic_energy": "Si 67%, N 18%"}, {"frequency_cm-1": 618, "symmetry": "A", "relative_intensity": 0, "raman_active": true, "kinetic_energy": "Si 67%, N 18%"}, {"frequency_cm-1": 624, "symmetry": "A", "relative_intensity": 0, "raman_active": true, "kinetic_energy": "Si 72%, N 16%"}, {"frequency_cm-1": 631, "symmetry": "A", "relative_intensity": 2, "raman_active": true, "kinetic_energy": "Si 81%"}, {"frequency_cm-1": 643, "symmetry": "A", "relative_intensity": 0, "raman_active": true, "kinetic_energy": "Si 57%, N 24%, O 19%"}, {"frequency_cm-1": 644, "symmetry": "A", "relative_intensity": 0, "raman_active": true, "kinetic_energy": "Si 57%, N 24%, O 19%"}, {"frequency_cm-1": 697, "symmetry": "A", "relative_intensity": 0, "raman_active": true, "kinetic_energy": "Si 94%"}, {"frequency_cm-1": 842, "symmetry": "A", "relative_intensity": 100, "raman_active": true, "kinetic_energy": "N 72%, Si 28%"}, {"frequency_cm-1": 869, "symmetry": "A", "relative_intensity": 36, "raman_active": true, "kinetic_energy": "N 76%, Si 21%"}, {"frequency_cm-1": 874, "symmetry": "A", "relative_intensity": 5, "raman_active": true, "kinetic_energy": "N 75%, Si 19%"}, {"frequency_cm-1": 879, "symmetry": "A", "relative_intensity": 3, "raman_active": true, "kinetic_energy": "N 72%, Si 17%"}, {"frequency_cm-1": 884, "symmetry": "A", "relative_intensity": 12, "raman_active": true, "kinetic_energy": "N 75%"}, {"frequency_cm-1": 888, "symmetry": "A", "relative_intensity": 2, "raman_active": true, "kinetic_energy": "N 71%, Si 22%"}, {"frequency_cm-1": 890, "symmetry": "A", "relative_intensity": 60, "raman_active": true, "kinetic_energy": "N 75%, Si 22%"}, {"frequency_cm-1": 892, "symmetry": "A", "relative_intensity": 3, "raman_active": true, "kinetic_energy": "N 69%, Si 20%"}, {"frequency_cm-1": 909, "symmetry": "A", "relative_intensity": 26, "raman_active": true, "kinetic_energy": "N 46%, O 31%, Si 24%"}, {"frequency_cm-1": 910, "symmetry": "A", "relative_intensity": 21, "raman_active": true, "kinetic_energy": "N 72%, Si 18%"}, {"frequency_cm-1": 913, "symmetry": "A", "relative_intensity": 0, "raman_active": true, "kinetic_energy": "O 50%, Si 39%", "motion": "stretches Si–O"}, {"frequency_cm-1": 926, "symmetry": "A", "relative_intensity": 0, "raman_active": true, "kinetic_energy": "O 51%, Si 40%", "motion": "stretches Si–O"}, {"frequency_cm-1": 927, "symmetry": "A", "relative_intensity": 1, "raman_active": true, "kinetic_energy": "O 49%, Si 38%", "motion": "stretches Si–O"}, {"frequency_cm-1": 932, "symmetry": "A", "relative_intensity": 43, "raman_active": true, "kinetic_energy": "O 41%, N 31%, Si 27%", "motion": "stretches Si–O"}, {"frequency_cm-1": 951, "symmetry": "A", "relative_intensity": 0, "raman_active": true, "kinetic_energy": "O 52%, Si 37%", "motion": "stretches Si–O"}, {"frequency_cm-1": 952, "symmetry": "A", "relative_intensity": 0, "raman_active": true, "kinetic_energy": "O 55%, Si 37%", "motion": "stretches Si–O"}, {"frequency_cm-1": 965, "symmetry": "A", "relative_intensity": 1, "raman_active": true, "kinetic_energy": "N 47%, Si 27%, O 26%", "motion": "stretches Si–O"}, {"frequency_cm-1": 979, "symmetry": "A", "relative_intensity": 1, "raman_active": true, "kinetic_energy": "N 82%"}, {"frequency_cm-1": 990, "symmetry": "A", "relative_intensity": 23, "raman_active": true, "kinetic_energy": "N 77%, Si 20%"}, {"frequency_cm-1": 997, "symmetry": "A", "relative_intensity": 1, "raman_active": true, "kinetic_energy": "N 76%, Si 20%"}, {"frequency_cm-1": 999, "symmetry": "A", "relative_intensity": 16, "raman_active": true, "kinetic_energy": "N 75%, Si 21%"}, {"frequency_cm-1": 1014, "symmetry": "A", "relative_intensity": 0, "raman_active": true, "kinetic_energy": "N 75%, Si 21%"}, {"frequency_cm-1": 1015, "symmetry": "A", "relative_intensity": 3, "raman_active": true, "kinetic_energy": "N 76%, Si 21%"}, {"frequency_cm-1": 1025, "symmetry": "A", "relative_intensity": 4, "raman_active": true, "kinetic_energy": "O 57%, Si 40%", "motion": "stretches Si–O"}]}, "structure": {"cell": {"a": 7.294, "b": 7.283, "c": 7.281, "alpha": 82.16, "beta": 80.98, "gamma": 81.03}, "sites": [["Ba", "1a", 0, 0, 0], ["Ba", "1a", 0.1111, 0.9918, 0.474], ["Sr", "1a", 0.1237, 0.47, 0.9653], ["Sr", "1a", 0.9845, 0.5264, 0.5078], ["Si", "1a", 0.4462, 0.6519, 0.2044], ["Si", "1a", 0.4553, 0.1535, 0.7071], ["Si", "1a", 0.4552, 0.5555, 0.606], ["Si", "1a", 0.4639, 0.0611, 0.1043], ["Si", "1a", 0.6446, 0.878, 0.4262], ["Si", "1a", 0.656, 0.3803, 0.9258], ["Si", "1a", 0.6578, 0.7761, 0.8298], ["Si", "1a", 0.661, 0.2815, 0.3327], ["O", "1a", 0.2266, 0.668, 0.1828], ["O", "1a", 0.2336, 0.1782, 0.6967], ["O", "1a", 0.2369, 0.6387, 0.6439], ["O", "1a", 0.2502, 0.1606, 0.1336], ["O", "1a", 0.8608, 0.8371, 0.3371], ["O", "1a", 0.8718, 0.3526, 0.8314], ["O", "1a", 0.8796, 0.3053, 0.3195], ["O", "1a", 0.8802, 0.7854, 0.7993], ["N", "1a", 0.493, 0.8643, 0.2671], ["N", "1a", 0.5046, 0.3628, 0.768], ["N", "1a", 0.5114, 0.4837, 0.384], ["N", "1a", 0.5216, 0.9839, 0.8848], ["N", "1a", 0.5946, 0.1, 0.4995], ["N", "1a", 0.5939, 0.5999, 1.0015], ["N", "1a", 0.601, 0.7184, 0.6216], ["N", "1a", 0.6201, 0.2155, 0.1205]], "relaxed_in": "r²SCAN", "starting_structure": "a calculated one from the Alexandria database"}, "ground_state": {"method": "r²SCAN", "program": "dft", "energy_above_hull_meV_per_atom": 2, "magnetic_order": "none"}, "notes_on_the_results": {"notes": ["The Born charges, as means over directions and each element's atoms, are 2.74 for Ba, 2.56 for Sr, 3.12 for Si, −2.02 for O and −2.42 for N. A line's dipole needn't follow from the mean Born charges, since their principal values run from −2.64 to −1.54 for O and from −2.97 to −1.37 for N."]}, "run_times": {"this_property": ["r²SCAN DFPT Γ-point phonons, permittivity and Born charges with their ground state (28 atoms, 36 k-points, further k-points of its own for the field's response): 3.7 min on 16 vCPUs (Intel Xeon)."]}}